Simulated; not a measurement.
{"molecule": "SeH(NEtMe)", "what": "The cross section and rate for the ionisation of (ethylmethylamido)hydridoselenium by electrons, with its polarisability, in the gas", "formula": "C3H9NSe", "ligands": {"NEtMe": "ethylmethylamido"}, "about": "Each species is calculated as one molecule in vacuum, in its lowest form found. Molecules are chosen to fill series, and some have never been made.", "series": ["The ions of MH(NEtMe), in the gas", "The ions of Se(NEtMe)X, in the gas", "The ions of SeHX, in the gas", "The ions of SeH₂₋ₙ(NEtMe)ₙ, in the gas"], "method": {"structure": "The lowest form found of the neutral, a singlet, from starts that the learned potential OrbMol-v2 proposed. It was relaxed in ωB97X-D3(BJ), in PySCF.", "cross_section": "The binary-encounter-Bethe (BEB) model of Kim and Rudd (Phys. Rev. A 50, 3954), a formula with no fitted constant, on the binding and kinetic energies of Hartree–Fock orbitals from PySCF 2.15.1. Those are in def2-TZVP. The level with the largest share (92%) of the orbital that ωB97X-D3(BJ)'s ion lacks is moved to ωB97M-V's vertical ionisation energy, as is any that lies above that, and the others keep Hartree–Fock's energies, which are often too deep. The rates depend strongly on those levels, so they're rougher than the peak. It's the total over all the ions that a collision gives, but leaves out excitation followed by autoionisation. Orbitals of like energies are listed together. Atoms beyond Ne have that basis uncontracted, and SBKJC core potentials, after Huo and Kim (Chem. Phys. Lett. 319, 576). Ionisation from those cores is left out.", "on_G₀W₀'s_levels": "The same sum, on ωB97X-D3(BJ)'s orbitals in that basis, with their binding energies from PySCF's G₀W₀ (density-fitted, by analytic continuation), and with no level moved. Each estimates a band of the photoelectron spectrum, without spin–orbit coupling, though beyond about 20 eV a real band often breaks up into satellites. Levels that DFT puts deeper than 40 eV only keep DFT's energies, and are marked so. A level's make-up is Löwdin's, in the free atoms' orbitals.", "dipole_and_polarisability": "ωB97M-V without its VV10 term, in PySCF, with all electrons in x2c-TZVPPall and diffuse functions. The polarisability is the electronic part alone, from the dipole in small static fields."}, "checks_against_measurements": ["On 13 measured peak cross sections of main-group molecules (etchants, CO2 and halides of Si, Ga, Ge and Sn), BEB on Hartree–Fock's levels is off by a mean of 1.54 Å² (20.6%), and it misses the limits that were set beforehand (20% in values, 50% in their differences, and 85% of those with the right sign). Its mean signed error is -9.8%, and its largest is 3.71 Å². Its differences between related molecules are 38% off, and 10 of the 11 that are clearly not zero have the right sign. On those 13, BEB on G₀W₀'s levels is off by 22.7%, and misses the limits too. On 7 more (alcohols, oxides of nitrogen and C2H2), which are too few to judge, the two are off by 12.5% and 20.6%, or 16.1% and 19.5% with a rough value for SiMe4.", "The rates, and the cross sections away from the peak, aren't checked.", "On 240 measured photoelectron bands up to 20 eV, of 50 small closed-shell molecules with no metal (matched in order), G₀W₀ is off by a mean of 0.24 eV (1.6%) and at most 1.0 eV, which passes the limit of 3% that was set beforehand. On 58 measured first bands of closed shells, many with heavy atoms, G₀W₀ is off by a mean of 0.15 eV (1.3%) and at most 0.5 eV, which passes the limit of 3% that was set beforehand. Radicals' aren't checked.", "On 16 measured polarisabilities (of hydrides, halides, three metallocenes and OsO4), ωB97M-V is off by a mean of 0.31 Å³ (3.6%), which passes the limit of 6% that was set beforehand, as do its trends. It had no case like this one, so this counts as unchecked."], "vertical_ionisation_energy_eV": {"ωB97M-V": 8.87, "PBE0-D3(BJ)": 8.69, "r²SCAN-D4": 8.57, "B2GP-PLYP-D3(BJ)": 8.84, "CCSD(T)": 8.93}, "Hartree–Fock_orbitals_[binding_eV,kinetic_eV,electrons]": [[9.2, 17.9, 2, "moved to the ionisation energy"], [10.2, 41.2, 2], [12.0, 26.1, 2], [13.6, 32.6, 4], [14.0, 26.5, 2], [14.6, 27.8, 2], [15.7, 26.4, 2], [16.7, 29.0, 2], [17.1, 31.6, 2], [17.4, 24.8, 2], [21.4, 33.4, 2], [24.0, 34.2, 2], [25.6, 23.2, 2], [27.6, 36.1, 2], [33.2, 43.7, 2], [305.9, 435.9, 6], [423.9, 602.0, 2]], "BEB_cross_section_Å²": {"10 eV": 0.277, "12 eV": 0.951, "15 eV": 2.4, "20 eV": 5.58, "30 eV": 10.2, "50 eV": 13.9, "70 eV": 14.6, "100 eV": 14.1, "200 eV": 11.0, "500 eV": 6.36, "1000 eV": 3.83}, "its_peak": {"eV": 71, "Å²": 14.6}, "BEB_rate_coefficient_for_Maxwellian_electrons_m³_per_s": {"kT = 2 eV": {"value": 5e-16, "with_the_methods'_highest_and_lowest_ionisation_energies": [4.8e-16, 5.7e-16]}, "kT = 3 eV": {"value": 3.5e-15, "with_the_methods'_highest_and_lowest_ionisation_energies": [3.5e-15, 3.8e-15]}, "kT = 5 eV": {"value": 2.1e-14, "with_the_methods'_highest_and_lowest_ionisation_energies": [2.1e-14, 2.2e-14]}, "kT = 10 eV": {"value": 1e-13, "with_the_methods'_highest_and_lowest_ionisation_energies": [1e-13, 1.1e-13]}}, "on_G₀W₀'s_levels": {"G₀W₀_levels_[binding_eV,kinetic_eV,electrons,make-up]": [[8.9, 18.5, 2, "94% Se 4p"], [9.2, 42.5, 2, "65% N 2p, 22% H 1s"], [11.6, 27.4, 2, "41% Se 4p, 21% H 1s"], [12.8, 31.5, 2, "51% C 2p, 37% H 1s"], [12.9, 35.0, 2, "66% C 2p, 24% H 1s"], [13.3, 27.4, 2, "42% C 2p, 36% H 1s"], [13.8, 27.2, 2, "37% C 2p, 32% H 1s"], [14.8, 26.8, 2, "58% C 2p, 32% H 1s"], [15.5, 29.3, 2, "42% C 2p, 21% H 1s"], [15.9, 32.3, 2, "50% C 2p, 25% N 2p"], [16.2, 25.2, 2, "51% C 2p, 24% H 1s"], [19.3, 34.8, 2, "31% H 1s, 23% C 2p"], [21.3, 37.3, 2, "35% C 2s, 31% H 1s"], [22.6, 22.4, 2, "46% Se 4s"], [24.2, 36.3, 2, "52% C 2s, 24% H 1s"], [28.3, 43.6, 2, "43% N 2s, 22% C 2s"], [279.9, 435.5, 6, "99% C 1s", "DFT's"], [392.7, 601.5, 2, "100% N 1s", "DFT's"]], "BEB_cross_section_Å²": {"10 eV": 0.363, "12 eV": 1.15, "15 eV": 2.92, "20 eV": 6.58, "30 eV": 11.7, "50 eV": 15.6, "70 eV": 16.2, "100 eV": 15.5, "200 eV": 12.0, "500 eV": 6.91, "1000 eV": 4.16}, "its_peak": {"eV": 68, "Å²": 16.2}, "BEB_rate_coefficient_for_Maxwellian_electrons_m³_per_s": {"kT = 2 eV": 6e-16, "kT = 3 eV": 4.2e-15, "kT = 5 eV": 2.5e-14, "kT = 10 eV": 1.2e-13}, "agreement": "Its first level, at 8.94 eV, is 1% above ωB97M-V's vertical ionisation energy without its spin–orbit shift. Its peak is 11% above that on Hartree–Fock's levels, and its rate at kT = 3 eV is 20% above theirs."}, "in_ωB97M-V": {"dipole_moment_D": 1.33, "mean_polarisability_Å³": 11.5}, "atoms_in_ωB97X-D3(BJ)_Å": "Se 0.000 0.000 0.000; H 0.279 -1.291 -0.678; C -2.609 0.972 -1.702; C -1.259 0.756 -2.368; N -0.123 1.060 -1.494; C 1.134 1.131 -2.229; H -2.757 0.278 -0.861; H -3.420 0.808 -2.428; H -2.686 2.000 -1.316; H -1.170 1.433 -3.235; H -1.184 -0.279 -2.767; H 1.393 0.172 -2.723; H 1.054 1.908 -3.007; H 1.950 1.400 -1.546", "run_times": ["ωB97X-D3(BJ) relaxations of a neutral species, with its vibrations, and its single points in four functionals and with spin–orbit coupling, and its ions at that structure, its Hartree–Fock orbitals and its dipole in small fields, in PySCF (14 atoms): 534 s on 4 vCPUs (AMD EPYC).", "ωB97X-D3(BJ) single points of a neutral and its cation, with the neutral's Hartree–Fock orbitals and G0W0 levels, in PySCF (14 atoms): 87 s on 4 vCPUs (AMD EPYC)."]}